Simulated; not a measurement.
{"material": "amorphous Al₈₃Zr₁₇ oxide", "family": "amorphous high-κ oxides", "design": {"base": "Al", "second": "Zr", "second_percent": 17, "third": null, "third_percent": 0, "fourth": null, "fourth_percent": 0, "nitrogen": 0}, "nominal_atomic_percent": {"Al": 32.11, "O": 61.32, "Zr": 6.58}, "method": "One cell of this glass, which learned potentials quenched from the melt and DFT then relaxed. One cell's values scatter about the glass's. Springs kept the hot anions from pairing. So fast a quench leaves more disorder than a real glass has, and the composition may really crystallise or unmix. VASP then calculated the cells in r²SCAN+rVV10 at one k-point, without spin. A cell counts as relaxed if no force is over 0.15 eV/Å. A learned potential proposes how the ions follow a strain or a field, and directions in which it slides are pinned. That can leave one cell's modulus a fifth too high. The moduli are Voigt's averages, an upper bound. Neighbours are counted within 1.32 times the cation's usual distance to its three nearest anions, and their means are over the cations. The mean bond length averages each kind of bond's median. The formation energy is from the elements' crystals and molecules, whose runs had their own cutoff and k-meshes, with no correction. The electrons' responses are plain r²SCAN's. The spectrum is of independent electrons on a finer mesh, with the empty bands raised by HSE06's shift. Tauc's line is fitted where α is 30,000 to 200,000 per cm, and no gap is given where it ends well below the cells' lowest transitions. The index is at 633 nm, from ε∞ in a finite field, with that spectrum's dispersion.", "check_against_measurements": {"summary": "Against measurements on dense films and bulk glasses of oxides and oxynitrides, this method's mean error, and its root-mean-square error in a change, were: density 1% low and 5% (45 cases); Young's modulus 18% low and 21% (29 cases); index 1% high and 3% (34 cases); dielectric constant κ 3% low and 37% (76 cases); Tauc gap 13% low and 23% (31 cases, and 1 with no value). Over amorphous materials of all sorts, they were 1% high and 2% for 50 bond lengths, and 1% high and 13% for 53 coordination numbers. No formation energy or thermal conductivity was compared.", "properties": {"density": {"bar": "met", "least_change_taken_as_resolved": "12%"}, "Young's modulus": {"bar": "missed, with an error in a change of 21% (23% among films), against a bar of 11% and 64% for predicting no change", "least_change_taken_as_resolved": "26%"}, "refractive index": {"bar": "missed, with an error in a change of 4.1% among films, against a bar of 3.5% and 19% for predicting no change", "least_change_taken_as_resolved": "7%"}, "dielectric constant κ": {"bar": "missed, with an error in a change of 37% (45% among films), against a bar of 15% and 90% for predicting no change", "least_change_taken_as_resolved": "57%"}, "Tauc gap": {"bar": "missed, with an error in a change of 23%, against a bar of 9% and 39% for predicting no change", "least_change_taken_as_resolved": "26%"}, "mean bond length": {"bar": "missed, with an error in a change of 2.7% among films, against a bar of 2% and 22% for predicting no change", "least_change_taken_as_resolved": "4%"}, "mean coordination number": {"bar": "missed, with an error in a change of 13% (15% among films), against a bar of 10% and 69% for predicting no change", "least_change_taken_as_resolved": "17%"}}}, "atoms_in_the_cell": {"Al": 32, "O": 60, "Zr": 6}, "density_g_per_cm3": 3.691, "youngs_modulus_gpa": 169.845, "mean_coordination": 5.053, "mean_bond_length_angstrom": 1.88, "formation_energy_ev_per_atom": -3.33, "static_dielectric_constant": 10.245, "refractive_index": 1.776, "tauc_gap_ev": 5.792, "bulk_modulus_gpa": 124.88, "shear_modulus_gpa": 66.694, "electronic_dielectric_constant": 3.096, "hse06_gap_between_levels_at_gamma_ev": 5.546, "failures": [], "structure_from_the_learned_potential": {"cubic_cell_side_angstrom": 10.221, "positions_angstrom": {"Al": [[0.083, 7.332, 6.165], [1.604, 4.306, 6.559], [9.08, 3.493, 8.198], [8.166, 0.778, 9.471], [6.212, 3.903, 1.188], [5.214, 0.529, 1.072], [0.112, 5.745, 9.065], [4.592, 5.609, 6.183], [9.322, 4.384, 1.127], [4.648, 6.008, 3.054], [7.703, 9.992, 1.993], [2.307, 8.219, 9.534], [4.227, 3.013, 2.898], [3.324, 5.97, 8.641], [9.72, 5.512, 3.975], [3.631, 0.251, 8.178], [7.542, 7.06, 0.62], [2.431, 5.15, 1.213], [2.102, 6.498, 4.489], [0.686, 0.864, 9.14], [1.426, 2.353, 1.622], [6.3, 9.956, 6.706], [6.017, 0.919, 4.451], [1.673, 1.238, 6.062], [3.406, 8.694, 5.623], [0.213, 0.31, 3.275], [6.482, 4.911, 8.944], [5.372, 7.749, 8.114], [4.84, 8.941, 3.256], [8.515, 2.716, 3.06], [4.209, 2.366, 6.042], [2.332, 9.249, 2.311]], "O": [[1.689, 8.303, 0.938], [0.594, 1.186, 7.409], [7.689, 0.155, 7.883], [7.543, 9.988, 5.184], [1.628, 6.735, 8.848], [3.137, 8.472, 3.795], [6.834, 7.872, 9.405], [8.893, 0.864, 2.679], [5.037, 9.508, 7.821], [5.176, 9.426, 4.991], [9.694, 8.949, 6.71], [2.336, 2.839, 5.785], [1.666, 0.787, 2.397], [9.032, 7.002, 4.822], [6.917, 8.109, 6.922], [0.816, 5.412, 5.387], [6.993, 0.43, 0.5], [1.718, 2.03, 10.139], [7.516, 4.341, 7.655], [10.173, 3.119, 2.171], [8.909, 5.787, 2.237], [5.1, 3.872, 6.015], [0.392, 0.909, 4.875], [4.396, 7.424, 6.418], [6.148, 0.018, 2.804], [6.471, 5.765, 5.378], [5.749, 7.403, 3.273], [5.755, 3.472, 9.676], [0.746, 5.354, 0.682], [6.61, 5.572, 0.45], [3.034, 5.159, 7.095], [9.245, 7.145, 10.086], [3.216, 4.69, 9.885], [3.463, 6.331, 1.874], [4.375, 1.894, 4.218], [7.809, 3.367, 1.582], [8.751, 4.082, 4.293], [8.95, 4.639, 9.64], [9.536, 6.639, 7.622], [3.909, 7.6, 9.2], [2.694, 3.523, 2.083], [5.267, 5.851, 8.082], [0.997, 6.226, 3.136], [9.261, 2.084, 9.3], [3.687, 5.716, 4.526], [9.569, 9.846, 9.608], [0.519, 8.868, 3.045], [3.677, 2.062, 7.808], [0.486, 4.237, 7.912], [8.112, 8.301, 1.848], [2.087, 9.832, 8.887], [5.812, 1.419, 6.224], [1.762, 7.748, 5.724], [4.325, 0.741, 9.801], [4.98, 2.27, 1.48], [5.327, 4.415, 2.697], [7.124, 2.276, 4.117], [8.692, 2.571, 6.602], [4.035, 9.602, 1.801], [2.976, 0.085, 6.319]], "Zr": [[3.828, 2.708, 9.683], [7.151, 3.722, 5.694], [7.062, 7.57, 4.983], [10.204, 7.385, 1.739], [8.63, 8.309, 8.392], [9.07, 0.648, 6.26]]}}, "structure_relaxed_by_dft": {"cubic_cell_side_angstrom": 10.217, "positions_angstrom": {"Al": [[0.094, 7.313, 6.16], [1.608, 4.325, 6.55], [9.075, 3.495, 8.191], [8.157, 0.775, 9.468], [6.21, 3.894, 1.192], [5.209, 0.529, 1.075], [0.114, 5.739, 9.064], [4.6, 5.614, 6.183], [9.318, 4.374, 1.123], [4.658, 6.003, 3.054], [7.697, 9.986, 1.999], [2.301, 8.219, 9.527], [4.22, 3.015, 2.903], [3.333, 5.968, 8.646], [9.729, 5.51, 3.973], [3.627, 0.255, 8.178], [7.529, 7.056, 0.629], [2.424, 5.147, 1.221], [2.129, 6.554, 4.455], [0.678, 0.869, 9.136], [1.431, 2.346, 1.622], [6.295, 9.951, 6.704], [6.012, 0.915, 4.449], [1.665, 1.247, 6.056], [3.408, 8.701, 5.634], [0.217, 0.306, 3.273], [6.495, 4.926, 8.95], [5.367, 7.75, 8.114], [4.833, 8.928, 3.254], [8.521, 2.709, 3.065], [4.206, 2.368, 6.037], [2.325, 9.232, 2.308]], "O": [[1.683, 8.299, 0.933], [0.587, 1.177, 7.403], [7.681, 0.152, 7.879], [7.524, 9.967, 5.18], [1.632, 6.726, 8.855], [3.126, 8.428, 3.79], [6.822, 7.854, 9.399], [8.891, 0.857, 2.68], [5.028, 9.509, 7.813], [5.145, 9.43, 4.978], [9.675, 8.936, 6.694], [2.33, 2.849, 5.786], [1.673, 0.777, 2.395], [9.037, 7.003, 4.809], [6.906, 8.105, 6.916], [0.82, 5.454, 5.396], [6.986, 0.425, 0.503], [1.713, 2.027, 10.134], [7.51, 4.346, 7.646], [10.17, 3.108, 2.168], [8.914, 5.78, 2.236], [5.1, 3.874, 6.008], [0.387, 0.912, 4.87], [4.386, 7.427, 6.432], [6.139, 0.014, 2.803], [6.465, 5.774, 5.38], [5.756, 7.398, 3.26], [5.765, 3.474, 9.67], [0.743, 5.335, 0.674], [6.602, 5.568, 0.47], [3.042, 5.157, 7.101], [9.233, 7.143, 10.084], [3.223, 4.688, 9.895], [3.464, 6.326, 1.88], [4.373, 1.888, 4.216], [7.807, 3.362, 1.59], [8.765, 4.077, 4.294], [8.933, 4.641, 9.632], [9.538, 6.637, 7.623], [3.907, 7.603, 9.205], [2.686, 3.525, 2.098], [5.266, 5.852, 8.085], [1.011, 6.218, 3.124], [9.255, 2.082, 9.291], [3.694, 5.724, 4.526], [9.562, 9.841, 9.602], [0.526, 8.859, 3.048], [3.684, 2.063, 7.8], [0.488, 4.239, 7.906], [8.109, 8.296, 1.852], [2.084, 9.831, 8.877], [5.815, 1.42, 6.22], [1.766, 7.767, 5.728], [4.319, 0.745, 9.801], [4.977, 2.272, 1.483], [5.329, 4.408, 2.702], [7.135, 2.264, 4.122], [8.692, 2.569, 6.603], [4.028, 9.596, 1.806], [2.973, 0.102, 6.309]], "Zr": [[3.837, 2.716, 9.67], [7.15, 3.723, 5.693], [7.078, 7.573, 4.966], [10.195, 7.382, 1.737], [8.619, 8.298, 8.382], [9.055, 0.644, 6.251]]}}, "run_times": ["melt and quench on the learned potential PET-MAD-S 1.6 (with VASP's single points, to correct its pressure), 6 runs (98 to 101 atoms): 3,572 to 6,512 s each on 4 vCPUs (AMD EPYC, Intel Xeon).", "r²SCAN+rVV10 relaxation in VASP, 6 runs (98 to 101 atoms): 153 to 414 s each on 16 vCPUs (AMD EPYC, Intel Xeon).", "r²SCAN response to a field in VASP, 4 runs (98 to 101 atoms): 501 to 1,371 s each on 16 vCPUs (AMD EPYC, Intel Xeon).", "r²SCAN+rVV10 force constants in VASP, 4 runs (98 to 101 atoms): 334 to 509 s each on 16 vCPUs (AMD EPYC, Intel Xeon).", "r²SCAN+rVV10 elastic constants in VASP, 5 runs (98 to 101 atoms): 514 to 1,135 s each on 16 vCPUs (AMD EPYC, Intel Xeon).", "HSE06 levels in VASP, 4 runs (98 to 101 atoms): 97 to 163 s each on 16 vCPUs (AMD EPYC, Intel Xeon).", "r²SCAN optical spectrum in VASP, 4 runs (98 to 101 atoms): 306 to 366 s each on 16 vCPUs (AMD EPYC, Intel Xeon).", "r²SCAN+rVV10 elastic constants in VASP, with no result: 842 s on 16 vCPUs (AMD EPYC)."]}